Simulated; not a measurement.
{"material": "amorphous SiO₂/largely crystalline HfO₂ with an oxide layer of 75% Zr and 25% Pm", "family": "dipole layers between amorphous silica and largely crystalline hafnia", "design": {"dopant": "Zr", "codopant": "Pm", "share": 25}, "added_cations_1e14_per_cm2": {"Pm": 1.81, "Zr": 5.44}, "method": "Learned potentials made this structure. NEP89 quenched the two films, and PET-MAD relaxed them, and then, with every mass set to 25 u, melted the middle of the stack at 5000 K, held it at 3200 K for 4.5 ps, cooled it to 1400 K in 9 ps and then to 100 K, and relaxed it. r²SCAN in our DFT code at 500 eV (PAW, Γ point, dipole correction) then relaxed it for up to 12 steps, towards 0.12 eV/Å. Atoms tagged 0 stayed where the potentials put them, and those tagged 2 moved as one body. The undoped stacks' and crystalline oxides' values were calculated beforehand in our DFT code, with the same PAW files. A threshold shift is the vacuum step of a blank, which is the same stack with a layer of HfO₂, less this stack's. The learned potential is poor for open 4f shells, so it melted La in place of Pm, and only the DFT relaxation tells the two apart. There Pm is trivalent, with its 4f electrons held in the core, so their levels are left out of the gap.", "check_against_measurements": "This method missed its check: for six elements, differences between mean shifts were 0.32 V off, where 0.25 was allowed and predicting no change gives 0.44. That supports a large change's direction, and not its size. The other quantities are unchecked. No measured shift was compared for Pm. No measured shift was compared for Zr.", "limits": "There is no silicon channel, gate metal or fixed charge, and the layer was put at the interface by hand. The potentials have no explicit long-range electrostatics. PET-MAD's energies favour large dipoles more than r²SCAN's do, so it probably exaggerates differences between layers. The slab's free faces can set its gap. The melt's height is fixed by an assumed volume for each oxide, which the added thickness mostly repeats.", "note": "This is one small glass. Its step scatters from glass to glass by 0.6 to 1.2 V, depending on the layer, so only the mean of many is a prediction. A state's shares are as our DFT code divides it among the atoms, and another division would give other shares.", "caution": "Some of these results are doubtful; see the notes after them.", "zero_of_the_shifts": "The blank only adds HfO₂ to HfO₂, which should shift nothing, yet its vacuum step lies 0.26 ± 0.05 V from that of the stack with no layer, for an unknown cause. So the zero of these shifts is unsure by about that much, and those from the blank were mostly more negative than the measured ones. This layer's mean shift is negative from the blank and positive from the stack with no layer, so the calculation doesn't show which way it moves a threshold.", "threshold_shift_of_all_cells_V": {"mean": -0.224, "standard_error": 0.069, "cells": 126, "mean_from_the_stack_with_no_layer": 0.037}, "r2SCAN": {"vacuum_step_hafnia_less_silica_eV": -2.484, "slab_gap_eV": 3.488, "highest_filled_state_shares": {"O": 0.95, "Si": 0.02, "Hf": 0.01, "Zr": 0.02, "Pm": 0.0}, "lowest_empty_state_shares": {"O": 0.39, "Si": 0.0, "Hf": 0.6, "Zr": 0.0, "Pm": 0.0}, "threshold_shift_V": 0.794, "largest_force_left_eV_per_angstrom": 0.092, "dopants": {"Pm": {"effective_coordination_number": 6.4, "oxygen_bond_angstrom": 2.405, "share_of_its_oxygens_on_Si": 0.33, "share_of_its_oxygens_on_Hf": 0.67}, "Zr": {"effective_coordination_number": 5.42, "oxygen_bond_angstrom": 2.097, "share_of_its_oxygens_on_Si": 0.43, "share_of_its_oxygens_on_Hf": 0.46}}, "Si_O_Si_bridges": 39, "oxygens_on_one_Si": 18, "O_O_bonds": 0}, "structure_from_the_learned_potentials": {"cell_angstrom": [10.5, 10.5, 29.0], "elements": "O O O O O O O O O Si O O Si Si O Si Si Si O O O O O O O Si O O O O O Si O O O O O O O O O O Si Si Si O Si O O O Si O O O Si Si O O Si Si Si O Si O Si Si O O Si O Si Si O Hf O O O O O O O Hf Hf O O O Hf Hf O Hf O O O Hf Hf O Hf O O O Hf O O O O O O Hf O O O O Hf O O Hf O Hf Hf O O O O Hf O Hf O O O O O Hf O Hf Hf O Hf Hf O Hf O Hf O O O O O O Zr O O O O O O Zr Zr Zr Pm Zr O O O O Pm O Zr", "tags": "10010001001010111010110111011000110111100011001000000010111011111011000022212112122111212112221111111212121121222111112212211211122222122122212211111111111111111111111", "positions_angstrom": [[1.758, 2.596, 9.98], [7.977, 2.748, 6.91], [0.426, 9.484, 7.492], [1.972, 8.394, 12.127], [2.584, 2.646, 5.782], [4.185, 0.449, 6.244], [9.515, 9.741, 5.306], [1.828, 5.289, 10.064], [2.039, 4.202, 7.809], [7.746, 1.691, 8.105], [0.835, 8.273, 14.51], [6.371, 1.012, 7.649], [2.472, 1.258, 9.517], [0.568, 9.525, 5.866], [2.35, 4.129, 14.528], [5.424, 5.568, 9.624], [0.823, 7.668, 13.006], [9.56, 9.828, 8.28], [5.796, 9.826, 10.492], [1.297, 8.131, 5.368], [5.829, 7.18, 9.755], [4.075, 1.296, 9.849], [8.597, 4.931, 5.668], [3.78, 10.329, 12.001], [7.523, 2.315, 9.55], [1.698, 3.893, 10.951], [0.085, 3.268, 6.28], [5.422, 4.814, 11.031], [6.041, 7.047, 13.361], [8.351, 9.051, 7.524], [9.152, 0.88, 8.11], [5.559, 10.349, 6.901], [1.562, 1.835, 13.425], [7.486, 4.59, 12.701], [2.138, 6.81, 7.544], [1.851, 10.44, 10.273], [9.611, 9.413, 9.856], [5.85, 1.603, 11.811], [0.269, 3.742, 11.689], [9.245, 4.48, 8.252], [2.243, 1.184, 7.935], [7.773, 6.522, 7.619], [5.301, 7.072, 14.792], [2.743, 9.384, 11.154], [9.147, 3.828, 6.744], [1.614, 5.299, 5.486], [2.753, 2.919, 13.53], [8.038, 7.598, 5.283], [1.598, 0.23, 5.533], [6.657, 4.666, 8.879], [1.607, 3.85, 6.29], [4.051, 5.562, 8.802], [10.165, 6.702, 6.648], [6.602, 9.758, 5.762], [4.894, 0.561, 11.054], [1.216, 6.734, 6.209], [4.065, 2.285, 14.236], [10.237, 4.031, 14.368], [5.132, 8.645, 9.587], [2.69, 1.112, 6.365], [1.012, 5.019, 14.492], [9.995, 7.938, 12.076], [9.4, 9.379, 11.479], [3.589, 8.483, 10.088], [5.21, 1.666, 15.178], [8.066, 5.465, 8.8], [2.908, 3.626, 12.049], [9.871, 0.198, 12.302], [8.619, 6.443, 6.247], [5.19, 9.317, 8.133], [2.451, 5.576, 8.557], [8.099, 9.102, 5.913], [5.599, 4.078, 21.9], [4.129, 7.579, 23.287], [2.834, 2.332, 23.662], [6.845, 5.832, 20.052], [5.276, 9.328, 23.713], [4.528, 4.089, 17.927], [9.357, 6.114, 19.458], [8.129, 4.08, 21.71], [9.343, 9.068, 19.49], [6.716, 5.828, 22.191], [1.465, 2.332, 22.187], [1.871, 2.376, 20.049], [1.129, 5.84, 15.925], [1.301, 7.648, 17.938], [1.466, 9.33, 22.185], [0.454, 9.59, 18.428], [0.027, 2.328, 23.714], [0.717, 2.32, 18.163], [4.248, 5.954, 19.631], [2.834, 9.333, 23.66], [2.832, 5.835, 23.661], [4.129, 0.579, 23.29], [5.876, 2.506, 17.928], [1.786, 4.07, 17.957], [8.201, 4.31, 19.598], [6.034, 0.615, 14.323], [9.843, 3.736, 18.664], [3.953, 7.288, 17.518], [4.624, 9.371, 16.998], [2.879, 7.58, 21.703], [10.422, 1.86, 16.455], [5.274, 5.828, 23.713], [2.906, 9.428, 16.228], [8.083, 5.832, 23.666], [4.455, 2.033, 19.362], [8.849, 0.73, 16.113], [0.349, 4.081, 21.901], [6.891, 7.504, 17.95], [0.35, 7.581, 21.9], [0.027, 9.33, 23.713], [9.38, 7.58, 23.293], [1.761, 9.269, 20.075], [7.044, 4.235, 17.954], [5.559, 5.906, 17.951], [1.726, 5.83, 19.923], [8.125, 0.441, 19.586], [4.128, 4.078, 23.291], [8.129, 0.58, 21.708], [6.901, 9.391, 20.094], [8.085, 2.332, 23.668], [8.13, 7.579, 21.708], [2.202, 7.627, 15.819], [9.787, 9.545, 16.83], [6.716, 2.331, 22.193], [5.733, 8.474, 15.587], [6.153, 2.821, 15.859], [9.987, 0.932, 19.082], [2.879, 0.581, 21.704], [5.601, 0.581, 21.901], [9.382, 0.579, 23.291], [0.35, 0.58, 21.897], [1.464, 5.832, 22.187], [2.921, 7.501, 19.416], [5.276, 2.329, 23.717], [6.717, 9.33, 22.19], [3.151, 0.577, 19.666], [5.603, 7.579, 21.9], [9.379, 4.08, 23.294], [8.085, 9.333, 23.665], [7.96, 7.608, 19.623], [2.876, 4.081, 21.706], [0.026, 5.831, 23.715], [8.293, 2.158, 12.065], [8.306, 5.964, 10.325], [4.142, 9.421, 19.014], [3.689, 7.009, 14.712], [10.175, 2.332, 12.967], [7.206, 2.353, 19.9], [8.343, 9.889, 14.705], [1.073, 6.078, 13.239], [8.638, 6.507, 14.03], [4.803, 0.956, 16.666], [1.884, 0.582, 18.122], [7.605, 0.481, 13.08], [3.137, 4.14, 19.482], [7.707, 6.547, 12.302], [7.973, 4.373, 15.072], [0.237, 5.602, 17.949], [7.451, 0.905, 17.674], [5.944, 5.937, 15.833], [7.848, 9.193, 11.966], [9.183, 5.812, 16.773], [8.302, 7.86, 15.798], [8.628, 1.916, 14.48], [6.87, 3.3, 11.131]]}, "structure_after_r2SCAN": {"cell_angstrom": [10.5, 10.5, 29.0], "elements": "O O O O O O O O O Si O O Si Si O Si Si Si O O O O O O O Si O O O O O Si O O O O O O O O O O Si Si Si O Si O O O Si O O O Si Si O O Si Si Si O Si O Si Si O O Si O Si Si O Hf O O O O O O O Hf Hf O O O Hf Hf O Hf O O O Hf Hf O Hf O O O Hf O O O O O O Hf O O O O Hf O O Hf O Hf Hf O O O O Hf O Hf O O O O O Hf O Hf Hf O Hf Hf O Hf O Hf O O O O O O Zr O O O O O O Zr Zr Zr Pm Zr O O O O Pm O Zr", "tags": "10010001001010111010110111011000110111100011001000000010111011111011000022212112122111212112221111111212121121222111112212211211122222122122212211111111111111111111111", "positions_angstrom": [[1.706, 2.645, 9.972], [7.977, 2.748, 6.91], [0.426, 9.484, 7.492], [1.981, 8.486, 12.094], [2.584, 2.646, 5.782], [4.185, 0.449, 6.244], [9.515, 9.741, 5.306], [1.795, 5.354, 10.04], [2.039, 4.202, 7.809], [7.746, 1.691, 8.105], [0.843, 8.449, 14.443], [6.371, 1.012, 7.649], [2.464, 1.324, 9.509], [0.568, 9.525, 5.866], [2.389, 4.279, 14.448], [5.424, 5.601, 9.617], [0.815, 7.804, 12.957], [9.56, 9.828, 8.28], [5.801, 9.896, 10.461], [1.297, 8.131, 5.368], [5.84, 7.209, 9.753], [4.068, 1.399, 9.855], [8.597, 4.931, 5.668], [3.812, 10.405, 11.985], [7.501, 2.322, 9.54], [1.672, 3.964, 10.912], [0.085, 3.268, 6.28], [5.447, 4.869, 11.036], [6.016, 7.185, 13.133], [8.351, 9.051, 7.524], [9.152, 0.88, 8.11], [5.559, 10.349, 6.901], [1.572, 1.983, 13.377], [7.519, 4.685, 12.706], [2.138, 6.81, 7.544], [1.868, 10.503, 10.269], [9.626, 9.447, 9.855], [5.891, 1.669, 11.778], [0.259, 3.88, 11.685], [9.245, 4.48, 8.252], [2.243, 1.184, 7.935], [7.773, 6.522, 7.619], [5.372, 7.253, 14.602], [2.773, 9.463, 11.136], [9.147, 3.828, 6.744], [1.614, 5.299, 5.486], [2.767, 3.062, 13.448], [8.038, 7.598, 5.283], [1.598, 0.23, 5.533], [6.657, 4.666, 8.879], [1.607, 3.85, 6.29], [4.051, 5.562, 8.802], [10.165, 6.702, 6.648], [6.602, 9.758, 5.762], [4.911, 0.638, 11.022], [1.216, 6.734, 6.209], [4.11, 2.45, 14.101], [10.272, 4.216, 14.387], [5.146, 8.682, 9.592], [2.69, 1.112, 6.365], [1.064, 5.187, 14.434], [9.977, 8.068, 12.061], [9.406, 9.513, 11.465], [3.611, 8.525, 10.101], [5.264, 1.925, 15.075], [8.066, 5.465, 8.8], [2.918, 3.743, 11.967], [9.88, 0.342, 12.266], [8.619, 6.443, 6.247], [5.19, 9.317, 8.133], [2.451, 5.576, 8.557], [8.099, 9.102, 5.913], [5.702, 4.401, 21.666], [4.232, 7.902, 23.053], [2.937, 2.655, 23.428], [6.947, 6.161, 19.803], [5.379, 9.651, 23.478], [4.641, 4.415, 17.752], [9.47, 6.41, 19.289], [8.232, 4.403, 21.476], [9.482, 9.403, 19.432], [6.819, 6.151, 21.956], [1.568, 2.654, 21.953], [1.939, 2.667, 19.818], [1.258, 6.07, 15.816], [1.435, 7.98, 17.74], [1.569, 9.653, 21.951], [0.52, 9.883, 18.241], [0.13, 2.651, 23.48], [0.812, 2.59, 17.908], [4.344, 6.276, 19.432], [2.938, 9.656, 23.426], [2.936, 6.157, 23.427], [4.232, 0.901, 23.056], [5.953, 2.81, 17.767], [1.891, 4.336, 17.746], [8.314, 4.626, 19.357], [6.101, 0.794, 14.344], [9.929, 4.021, 18.398], [4.084, 7.596, 17.318], [4.77, 9.645, 16.753], [2.982, 7.903, 21.468], [10.535, 1.954, 16.256], [5.377, 6.151, 23.478], [3.086, 9.693, 15.936], [8.187, 6.154, 23.432], [4.524, 2.375, 19.197], [8.886, 0.915, 15.972], [0.452, 4.404, 21.666], [7.008, 7.844, 17.732], [0.453, 7.904, 21.665], [0.131, 9.653, 23.478], [9.483, 7.903, 23.058], [1.864, 9.592, 19.862], [7.162, 4.532, 17.723], [5.68, 6.207, 17.784], [1.826, 6.144, 19.702], [8.226, 0.746, 19.384], [4.231, 4.401, 23.056], [8.232, 0.903, 21.474], [7.0, 9.694, 19.866], [8.189, 2.655, 23.433], [8.234, 7.902, 21.474], [2.309, 7.888, 15.673], [9.712, 9.668, 16.774], [6.82, 2.653, 21.958], [5.843, 8.672, 15.343], [6.189, 3.123, 15.696], [10.075, 1.242, 18.869], [2.982, 0.903, 21.47], [5.704, 0.903, 21.666], [9.485, 0.902, 23.057], [0.454, 0.903, 21.662], [1.568, 6.155, 21.952], [3.044, 7.831, 19.194], [5.379, 2.652, 23.483], [6.82, 9.653, 21.956], [3.242, 0.879, 19.421], [5.706, 7.902, 21.665], [9.482, 4.402, 23.06], [8.188, 9.655, 23.431], [8.103, 7.935, 19.394], [2.98, 4.403, 21.472], [0.13, 6.153, 23.481], [8.334, 2.286, 12.004], [8.326, 5.97, 10.309], [4.232, 9.728, 18.774], [3.76, 7.158, 14.586], [10.182, 2.491, 12.973], [7.298, 2.678, 19.694], [8.418, 10.075, 14.591], [1.07, 6.222, 13.173], [8.607, 6.676, 13.965], [4.846, 1.276, 16.585], [1.972, 0.848, 17.89], [7.61, 0.64, 12.991], [3.221, 4.444, 19.261], [7.718, 6.621, 12.224], [8.03, 4.612, 14.993], [0.342, 5.891, 17.764], [7.5, 1.188, 17.504], [6.09, 6.178, 15.663], [7.848, 9.358, 11.926], [9.273, 6.133, 16.634], [8.299, 8.074, 15.652], [8.603, 2.158, 14.429], [6.906, 3.388, 11.083]]}, "notes_on_the_results": {"known_limit": "Where our DFT code holds a lanthanide's 4f shell in the core, it uses pslibrary's PAW files with an added f projector. That projector was set by agreement with VASP, so a repeat in VASP isn't wholly independent. "}, "run_times": ["melt and quench of 2 cells with the learned potential PET-MAD, 64 runs (167 atoms): 2,367 to 5,759 s each on 4 vCPUs (AMD EPYC, Intel Xeon).", "r²SCAN relaxation in our DFT code, 127 runs (167 atoms): 127 to 958 s each on 16 vCPUs (AMD EPYC, Intel Xeon).", "HSE06 single point in our DFT code, 4 runs (167 atoms): 510 to 1,216 s each on 16 vCPUs (AMD EPYC, Intel Xeon)."]}